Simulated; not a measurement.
{"step": "AlH* → Al* + H*", "face": "D0₂₃-ZrAl₃(110)", "about": "Part of a network of reactions for the thermal atomic layer deposition of ZrAl3 on itself. The slab was cut from the crystal at rev-vdW-DF2's lattice (a = 4.007, c = 17.296 Å), and is 8.6 Å thick, with its lowest 57% of atoms held and Al outermost. In rev-vdW-DF2 it had the lowest surface energy of 26 endings of 5 low-index faces that aren't polar, each in its smallest cell, at chemical potentials midway between those of the film's equilibria with its two neighbouring solids. In rev-vdW-DF2's tests of this slab with Cl, CO and an adatom, a finer k-mesh than the energies' moved an energy of adsorption by up to 0.03 eV (1.9%), a wider cell (where the site was the same) by 0.01 eV (0.7%), and more held layers by 0.05 eV (3.6%), where the percentages are of those energies' mean size. The film is taken to be this form of the crystal, though it may grow in another, or be amorphous.", "method": "Plane-wave PAW DFT in our DFT code. rev-vdW-DF2 made the structures and vibrations, from starts that learned potentials proposed, and r²SCAN+rVV10, optB88-vdW and RPBE are single points on those structures. optB88-vdW is close kin to rev-vdW-DF2, so their agreement shows little, and RPBE has no dispersion, so it binds large fragments too weakly. A star marks what is adsorbed. Each fragment is alone in its cell on a clean face, where a film that grows is crowded and rough. Energies are electronic, with no zero-point energy unless they say so. The slab is Al66Zr18, with its lowest 48 atoms held, in a cell of 1.47 nm² by 22.5 Å, with a dipole correction. Its k-mesh is 2×2 shifted for structures and 3×3 shifted for energies, which are extrapolated from a Gaussian smearing of 0.2 eV. Each energy had a search for lower electronic states. rev-vdW-DF2's also tested for a magnet, and the other methods have spin only where it found one. Wavenumbers are with the slab held still, so by the reduced mass the stretch of a bond to one of its atoms is too low, by up to about half where that atom is much the lighter. Reactants and products are each at their lowest found, and apart, from runs that aren't among those timed here. Atoms count as bonded within 1.22 times the sum of their covalent radii plus 0.1 Å, and hollows of different stacking aren't told apart.", "search": "The learned potential PET-MAD began 18 scans and 40 guesses with the bonds half made, and refined the lowest, which it also tried at 24 other places. Another learned potential climbed from 32 copies of the lowest tops. DFT tried 5 of the lowest paths, and a lower one may exist. Moves between sites and conformers are taken to be faster than the step. One calculator jumped between all these structures, which is the likely cause of any warning on its trajectory's energy.", "known_errors": ["Against 15 barriers of small molecules on Ru, Rh, Ir and NiAl, derived from measurements (three are those of functionals that match molecular beams, one of them RPBE), the mean absolute error was 0.41 eV (46% of the mean size) in rev-vdW-DF2, 0.50 (55%) in r²SCAN+rVV10, 0.35 (39%) in optB88-vdW and 0.16 (18%) in RPBE. On average rev-vdW-DF2 put the 7 from the gas 0.56 eV (77%) too low, the 5 splittings on the surface 0.29 eV (31%) too low and the 3 recombinations 0.28 eV (22%) too high. In rev-vdW-DF2, 29 differences between them of over 0.2 eV (0.87 on average) were 58% off, and 86% had the right sign. So rev-vdW-DF2 missed our pass mark (0.2 eV and 25%, with differences under 50% off and 85% right in sign). RPBE met it. Trends between faces are barely tested. No measured case had a halogen, a precursor or a large ligand, or was on Mo or a silicide.", "In all 26 whole reactions that were checked against tabulated enthalpies (of metal halides, carbonyls and RuO₄), all four methods put the way from the gaseous precursor to the film too far uphill, by a mean 1.6 to 1.9 eV a molecule (47% to 57% of the mean size). Their spread doesn't show this error, and how it's shared among the steps is unknown.", "A random 162 steps were searched again on PET-MAD alone, about three times as hard and from another seed. In rev-vdW-DF2 its top was over 0.1 eV lower (about 14% of a typical barrier) in 24, and that much higher in 11. Only 10 of the lower ones were converged saddles that lead to the products, and those were at most 0.5 eV lower.", "As a test of the program alone, VASP made r²SCAN+rVV10 single points on the same structures for 1099 steps of smaller fragments without spin. Its barriers differed from our DFT code's by a mean 0.004 eV (0.6% of their mean size), and by at most 0.03."], "outcome": "The top is a saddle that was converged on DFT's forces, with a negative curvature along its mode. DFT relaxations from its two sides gave the structures before and after it. Those could stop at 0.05 eV/Å, so either may be a shelf and no true minimum.", "top_above_the_reactants_eV": {"rev-vdW-DF2": 0.38, "r²SCAN+rVV10": 0.52, "optB88-vdW": 0.36, "RPBE": 0.39, "range": "0.16 eV, 39% of their mean size (0.16 eV without RPBE)"}, "reaction_energy_eV": {"rev-vdW-DF2": -0.21, "r²SCAN+rVV10": -0.18, "optB88-vdW": -0.19, "RPBE": -0.19, "range": "0.03 eV, 16% of their mean size (0.03 eV without RPBE)", "signs": "agree"}, "rates": {"about": "By transition-state theory, at kT/h over the highest in free energy of the top and the two sides, with no tunnelling, diffusion or count of equivalent paths. Where two fragments meet, a constant is per site, and is to be multiplied by both coverages. The adsorbate's atoms vibrate harmonically on a rigid slab, with imaginary modes and those under 50 cm⁻¹ raised to that, which understates the entropy of what is loosely bound.", "°C": [200, 300, 400], "forward": {"rev-vdW-DF2_zero_point_change_to_the_top_eV": -0.03, "rev-vdW-DF2_prefactor_over_the_top_at_300_°C_per_s": "6.7e+12", "log10_rate_constant_per_s": {"rev-vdW-DF2": [9.1, 9.8, 10.3], "r²SCAN+rVV10": [7.6, 8.5, 9.2], "optB88-vdW": [9.3, 10.0, 10.4], "RPBE": [9.0, 9.7, 10.2], "range": [1.7, 1.5, 1.2], "range_without_RPBE": [1.7, 1.5, 1.2]}}, "backward": {"rev-vdW-DF2_zero_point_change_to_the_top_eV": -0.03, "rev-vdW-DF2_prefactor_over_the_top_at_300_°C_per_s": "1.1e+13", "log10_rate_constant_per_s": {"rev-vdW-DF2": [7.0, 8.1, 8.9], "r²SCAN+rVV10": [5.8, 7.1, 8.0], "optB88-vdW": [7.4, 8.5, 9.2], "RPBE": [7.0, 8.1, 8.9], "range": [1.6, 1.4, 1.2], "range_without_RPBE": [1.6, 1.4, 1.2]}}}, "in_rev-vdW-DF2": {"apart": {"AlH*": "Al to 5 Al", "Al*": "Al to 5 Al", "H*": "H to 2 Al"}, "along_the_path": {"before": {"eV_against_the_top_on_the_structures_mesh": -0.07, "parting_Al1–H2_Å": 1.84, "bonded": "Al to 5 Al; H to 1 Al"}, "top": {"eV_against_the_top_on_the_structures_mesh": 0.0, "parting_Al1–H2_Å": 2.44, "bonded": "Al to 5 Al; H to 1 Al"}, "after": {"eV_against_the_top_on_the_structures_mesh": -0.05, "parting_Al1–H2_Å": 3.25, "bonded": "Al to 5 Al; H to 1 Al"}}, "at_the_top": {"bonds_to_the_slab_Å": {"Al1–Al(s)": [2.66, 2.77, 2.84, 2.91, 2.96], "H2–Al(s)": [1.63]}, "bader_charge_e": -0.59, "bader_charges_e": {"Al1": 0.15, "H2": -0.74}, "work_function_eV": {"clean": 4.21, "with_it": 4.38}, "largest_move_of_a_slab_atom_Å": 0.35, "wavenumbers_cm-1": "234i 118 181 195 455 1612", "structure_Å": "Al1 0.00 0.00 1.20; H2 0.38 -2.33 1.84; Al(s) 0.02 -0.02 -1.47; Al(s) 0.50 -2.63 0.24; Al(s) 2.48 -0.43 0.04; Al(s) -0.56 2.52 -0.26; Al(s) -2.50 0.50 -0.20"}}, "run_times": ["a search for a fragment's poses with the learned potential PET-MAD (86 atoms): 192 s on 16 vCPUs (Intel Xeon).", "a search for a step's saddles with the learned potential PET-MAD (86 atoms): 646 s on 16 vCPUs (AMD EPYC).", "rev-vdW-DF2 search for a saddle and its ends in our DFT code, with the learned potential PET-MAD choosing the steps, 2 runs (86 atoms): 162 to 884 s each on 16 vCPUs (AMD EPYC).", "rev-vdW-DF2 relaxation of a slab in our DFT code (84 atoms): 34 s on 16 vCPUs (Intel Xeon).", "rev-vdW-DF2 single point on a slab in our DFT code, with a search for lower electronic states, 3 runs (84 to 86 atoms): 20 to 526 s each on 16 vCPUs (AMD EPYC, Intel Xeon).", "r²SCAN+rVV10 single point on a slab in our DFT code, with a search for lower electronic states, 2 runs (84 to 86 atoms): 74 to 109 s each on 16 vCPUs (AMD EPYC).", "optB88-vdW single point on a slab in our DFT code, with a search for lower electronic states, 2 runs (84 to 86 atoms): 71 to 95 s each on 16 vCPUs (Intel Xeon).", "RPBE single point on a slab in our DFT code, with a search for lower electronic states, 2 runs (84 to 86 atoms): 25 to 45 s each on 16 vCPUs (AMD EPYC, Intel Xeon).", "searches for saddles and their ends with a learned potential, and not DFT (86 atoms): 20 s on one shared H100.", "rev-vdW-DF2 force constants of an adsorbate by finite differences in our DFT code (86 atoms): 155 s on 16 vCPUs (AMD EPYC)."]}